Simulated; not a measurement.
{"formula": "SrWO4", "space_group": "I4_1/a", "property": "a first look at the phonon spectrum and its stability", "method": {"name": "harmonic phonons in a learned potential, starting from the crystal as relaxed in r²SCAN", "program": "the learned potential PET-OMAD", "settings": {"potential": "PET-OMAD"}, "run_in": "PET-OMAD", "by_quantity": ["standard entropy: PET-OMAD, harmonic, on a structure that the potential relaxed and DFT didn't, at 298 K", "heat capacity: PET-OMAD, harmonic, at constant volume, on a structure that the potential relaxed and DFT didn't, at 298 K", "highest phonon at Γ without LO–TO splitting: PET-OMAD, harmonic, on a structure that the potential relaxed and DFT didn't"], "in_general": "The potential, and not DFT, relaxes the crystal. Force constants come from moving each atom in a supercell. A potential has no electric fields or spins, so the LO–TO splitting is missing. In PET-MAD, 14 of 217 non-magnetic crystals known at room temperature have imaginary modes, and nine in ten of the stable ones' entropies lie within 8% of measured ones (CRC Handbook; Robie and Hemingway, 1995). The potential gives the forces, and no DFT is run. Our own scripts relax the crystal, and find the force constants and frequencies at the calculated wavevectors. phonopy interpolates, and the scripts sum over its modes."}, "notes": ["Dispersion: every mode's frequency in cm⁻¹ along three lines from Γ, in the reciprocal axes of the conventional cell, up to the wave that doubles the primitive cell. A point with * is interpolated."], "values": {"has_no_imaginary_phonon_by_a_learned_potential": true, "lowest_optical_phonon_at_Γ_(negative_if_imaginary)_by_a_learned_potential_in_cm⁻¹": 65, "highest_phonon_at_Γ_without_the_LO_shift_by_a_learned_potential_in_cm⁻¹": 906, "lowest_phonon_among_the_waves_that_double_the_cell_(negative_if_imaginary)_by_a_learned_potential_in_cm⁻¹": 47, "most_imaginary_phonon_(negative_or_0_if_there_is_none)_by_a_learned_potential_in_cm⁻¹": 0, "top_of_the_phonon_spectrum_by_a_learned_potential_in_cm⁻¹": 915, "mean_phonon_frequency_by_a_learned_potential_in_cm⁻¹": 344, "ratio_of_the_lowest_phonon_gap's_upper_edge_to_its_lower_(1_if_there_is_no_gap)_by_a_learned_potential": 1.99, "zero-point_energy_by_a_learned_potential_in_meV_per_atom": 64.0, "vibrational_entropy_at_298_K_by_a_learned_potential_in_J/(K·mol_of_atoms)": 24.4, "harmonic_heat_capacity_at_298_K_by_a_learned_potential_in_J/(K·mol_of_atoms)": 19.3}, "structure": {"origin_choice": 2, "cell": {"a": 5.431, "c": 11.93}, "sites": [["Sr", "4a", 0, 0.25, 0.125], ["W", "4b", 0, 0.25, 0.625], ["O", "16f", 0.1411, 0.015, 0.7076]], "relaxed_in": "r²SCAN", "starting_structure": "a calculated one from the Materials Project"}, "notes_on_the_results": {"notes": ["Harmonic phonons in the learned potential PET-OMAD, which learned PBEsol, from moving each atom in a supercell at least 10 Å across. The potential itself relaxed the crystal, to 14.42 Å³ per atom, and every value here is for that structure, which DFT didn't relax. The potential has no electric fields, so a polar insulator's LO–TO splitting is missing, and the top of its spectrum may be too low.", "Stability: no mode is imaginary at the wavevectors that were calculated, and the interpolation finds none between them, though it can miss a weak instability to a uniform strain.", "At Γ the optical modes are at 65, 97 (×2), 127 (×2), 129 (×2), 136, 145 (×2), 159, 187, 226, 230, 233 (×2), 289 (×2), 315, 317, 353, 361 (×2), 389, 391, 784, 789 (×2), 792 (×2), 823, 901 and 906 cm⁻¹. The whole spectrum's top is 915 cm⁻¹.", "On the zone's boundary, where a wave doubles the cell, the lowest mode at each point is 47 cm⁻¹ at q = (1/2, 0, 1/2), 49 cm⁻¹ at q = (0, 0, 1) and 60 cm⁻¹ at q = (1/2, 1/2, 0). The softest has 66% of its kinetic energy on W, 18% on O and 16% on Sr. O moves furthest. Here q is in the reciprocal axes of the conventional cell.", "Branches, with each element's share of their kinetic energy: 28 from 0 to 392 cm⁻¹ (60% O, 21% Sr, 19% W); 6 from 780 to 876 cm⁻¹ (89% O, 11% W); 2 from 900 to 915 cm⁻¹ (100% O). The widest gap between them spans 388 cm⁻¹. The lowest gap runs from 392 to 780 cm⁻¹, and the frequency of its upper edge is 1.99 times that of its lower edge.", "The mean frequency is 344 cm⁻¹. By element it is 133 for Sr, 182 for W and 438 for O. At 298 K the root-mean-square displacement along one axis, averaged over all directions, is 0.091 Å for Sr, 0.090 Å for W and 0.112 Å for O.", "The zero-point energy is 64.0 meV per atom, and the vibrational free energy, with it, is 26 meV per atom at 298 K, −75 at 600 K and −265 at 1000 K. At 298 K the entropy is 24.4 and the heat capacity at constant volume 19.3 J/(K·mol of atoms), which is 77% of 3R. These leave out anharmonicity, thermal expansion and any part of the electrons or spins.", "Along (ζ, 0, 0), ζ = 0: 0 (×3), 65, 97 (×2), 127 (×2), 129 (×2), 136, 145 (×2), 159, 187, 226, 230, 233 (×2), 289 (×2), 315, 317, 353, 361 (×2), 389, 391, 784, 789 (×2), 792 (×2), 823, 901, 906; ζ = 1/2*: 49, 58, 79, 87, 94, 100, 101, 113, 137, 137, 143, 148, 175, 180, 183, 197, 203, 222, 283, 296, 299, 335, 335, 346, 359, 366, 373, 380, 781, 787, 791, 801, 817, 871, 906, 907; ζ = 1: 49 (×2), 72 (×2), 73 (×2), 113 (×2), 147 (×2), 147 (×2), 163 (×2), 186 (×2), 189 (×2), 309 (×2), 317 (×2), 339 (×2), 362 (×2), 386 (×2), 782 (×2), 801 (×2), 853 (×2), 908 (×2).", "Along (ζ, ζ, 0), ζ = 0: as above; ζ = 1/4*: 36, 39, 69, 83, 94, 96, 105, 123, 128, 128, 148, 152, 166, 177, 197, 200, 212, 238, 257, 288, 293, 326, 343, 344, 349, 363, 375, 391, 787, 790, 798, 798, 810, 832, 906, 906; ζ = 1/2: 60 (×2), 80 (×2), 92 (×2), 106 (×2), 131 (×2), 155 (×2), 173 (×2), 184 (×2), 225 (×2), 282 (×2), 317 (×2), 350 (×2), 355 (×2), 374 (×2), 788 (×2), 801 (×2), 834 (×2), 907 (×2).", "Along (0, 0, ζ), ζ = 0: as above; ζ = 1/2*: 29 (×2), 58, 67, 86 (×2), 119 (×2), 136, 139 (×2), 152 (×2), 156, 178, 212 (×2), 212, 272, 300 (×2), 325, 326, 346, 362 (×2), 388, 390, 784 (×2), 798 (×2), 818, 836, 900, 914; ζ = 1: 49 (×2), 72 (×2), 73 (×2), 113 (×2), 147 (×2), 147 (×2), 163 (×2), 186 (×2), 189 (×2), 309 (×2), 317 (×2), 339 (×2), 362 (×2), 386 (×2), 782 (×2), 801 (×2), 853 (×2), 908 (×2)."]}, "run_times": {"this_calculation": ["The learned potential PET-OMAD, relaxation, and finite-displacement phonons in a supercell (96 atoms, 72 displacements): 28 s on 4 vCPUs (AMD EPYC).", "phonopy, phonon spectrum and thermal properties from given force constants (12 atoms): 2 s on 4 vCPUs (AMD EPYC).", "phonopy, phonon dispersion from given force constants (12 atoms): 1 s on 4 vCPUs (AMD EPYC).", "Together these used 2.1 vCPU-minutes."]}}